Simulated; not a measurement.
{"formula": "Cu3TaTe2Se2", "space_group": "Cmm2", "property": "band gap", "method": {"name": "HSE06, without phonons or spin–orbit coupling, but for the values that name the coupling", "program": "dft", "known_error": "In our tests on nine compounds of Cu with an early transition metal, HSE06 was usually too wide, by 0.3 eV on average, and in two such oxides of Ag it was within 0.25."}, "notes": ["The change that spin–orbit coupling makes to the gap is from HSE06 made self-consistent with it.", "Coordinates of k are in the reciprocal axes of the conventional cell."], "structure": {"cell": {"a": 8.081, "b": 8.254, "c": 5.738}, "sites": [["Cu", "2a", 0, 0, 0], ["Cu", "4c", 0.25, 0.25, 0.4886], ["Ta", "2a", 0, 0, 0.495], ["Te", "4d", 0.2685, 0, 0.7599], ["Se", "4e", 0, 0.2414, 0.2489]], "relaxed_in": "r²SCAN+rVV10", "starting_structure": "a calculated one from the Materials Project"}, "values": {"band_gap_eV": 1.82, "gap_type": "indirect", "valence_top_at": "zone-boundary point k = (0, 1, 0.5)", "conduction_bottom_at": "zone-boundary point k = (0, 0, 0.5)", "least_direct_gap_eV": 2.37, "least_direct_gap_at": "zone-boundary point k = (0, 0, 0.5)", "band_gap_with_spin_orbit_eV": 1.74, "least_direct_gap_with_spin_orbit_eV": 2.36}, "ground_state": {"method": "r²SCAN+rVV10", "program": "dft", "energy_above_hull_meV_per_atom": 2, "band_gap_eV": 1.31, "band_gap_with_spin_orbit_eV": 1.25, "magnetic_order": "none"}, "run_times": {"this_property": ["HSE06 single point with band energies, 2 runs (8 atoms): 13 s (3×3×3 k-mesh, bands at 2 k-points) and 32 s (108 k-points, bands at 9 k-points) on 16 vCPUs (AMD EPYC).", "HSE06+SOC single point with band energies (8 atoms, 3×3×3 k-mesh, bands at 2 k-points): 81 s on 16 vCPUs (AMD EPYC).", "Together these used 34 vCPU-minutes."]}}